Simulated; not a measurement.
{"subject": "Diffusion of one Zn adatom on Ag(111)", "series": ["Adatoms on Ag(111), in which the adatom changes", "Zn adatoms on metals' close-packed faces, in which the substrate's metal changes"], "substrate": "The cell has Ag₆₄ and one adatom, in 11.53 × 11.53 Å at 60°, and is 22.6 Å high. It was cut from the fcc crystal (a = 4.077 Å in r²SCAN+rVV10), with close-packed rows along x, and its lowest 32 atoms are held. The clean slab was relaxed in each semilocal method, also from one random shake, which found nothing lower by over 0.02 eV. No other reconstruction was tried, whatever the real face does.", "method": {"r²SCAN+rVV10": "Plane-wave PAW in the DFT code, with a cutoff of 450 eV (the middle of a smooth one), 3 × 3 k-points centred on Γ, Gaussian smearing of 0.15 eV extrapolated to zero, and a dipole correction. Sites and saddles were run without spin, unless a test of each found a lower magnetic state. Each site and saddle is converged to 0.03 eV/Å on DFT's own forces, and each saddle's DFT curvature along its path is negative or nearly zero, unless a doubt says otherwise. Forces had an SCF tolerance of 1e-6 eV an atom, which is looser than the default. Each energy had the default, and the program's search for lower electronic states.", "PBEsol": "Converged in the same way at its own lattice constant (-0.6%), with a cutoff of 420 eV. Its points began at r²SCAN+rVV10's, and it had no search of its own for other sites or paths.", "RPBE": "Converged in the same way at its own lattice constant (+3.3%), with a cutoff of 420 eV. Its points began at r²SCAN+rVV10's, and it had no search of its own for other sites or paths.", "search": "The learned potential PET-MAD-S v1.6.0, corrected to this case's 10 r²SCAN+rVV10 points, proposed the structures. From 6 unlike places it found 2 sites and traced 1 path between sites, and 4 exchanges with one surface atom, of which DFT followed the lowest if it came within about 0.6 eV of the hops. Every energy here is DFT's, but which sites a saddle joins, and the stability of each point in other directions, rest on that corrected potential. An exchange that DFT didn't follow can still end far below the adatom's lowest site.", "left_out": "The energies have no zero-point or thermal part, and no spin–orbit coupling. The cell is neutral, and the surface has no defects but those named."}, "known_errors": ["Against 87 measured barriers on flat faces, mostly of metals, r²SCAN+rVV10's median error is 26% (0.08 eV), more often too high than too low, which misses our mark of 20%. Between cases that share an adatom or a substrate and differ by over 0.1 eV, it has the right order in 169 of 186 pairs, with a mean error of 47% of the mean difference. The measurements have errors too, and those of different laboratories sometimes differ severalfold. On the 67 that all three have, the median errors are 25% in r²SCAN+rVV10, 26% in PBEsol and 19% in RPBE.", "Against 26 measured adsorption energies of metal atoms, nearly all on metals, r²SCAN+rVV10's median error is 26% (0.53 eV; always guessing the measured median gives 15%), and it binds too strongly in 21. That misses our mark of 10%.", "A harder search from other starts, begun on another potential, was made for 24 random cases of this sort. It changed none of 31 barriers by over 0.03 eV, and 2 more had a value in only one of the searches. Rearranged structures are only met by chance, and it met one over 0.1 eV below the usual search's lowest in 1 of those cases. In one its lowest site was 1.6 eV (20%) higher.", "In 15 random cases on flat metals, two more layers with a finer k-mesh and more vacuum changed barriers by a mean of 0.01 eV (2% of their mean size) and at most 0.03 eV, and adsorption energies by a mean of 0.04 eV (1% or less of their mean size) and at most 0.14 eV. In 1 case the larger cell gave no barrier. In one more the two cells' lowest sites were unlike structures, 2.8 eV apart.", "In 11 random cases on flat metals, a wider cell changed barriers by a mean of 0.01 eV (3% of their mean size) and at most 0.07 eV, and adsorption energies by a mean of 0.04 eV (1% of their mean size) and at most 0.11 eV. In one more the two cells' lowest sites were unlike structures, 1.1 eV apart."], "meanings": "An adsorption energy is from the clean slab and the free atom, and is negative where the atom binds. A barrier for hopping is the highest saddle on the lowest route that was found from the adatom's lowest site to a copy of it, less that site's energy. A structure counts as rearranged, and not as a site, if an atom of the slab has left its place, or if the adatom lies over 2 Å below where it would touch the slab from above (by covalent radii).", "energies_eV": {"barrier for hopping, in the easiest direction": {"r²SCAN+rVV10": 0.066, "PBEsol": 0.074, "RPBE": 0.038}, "adsorption energy": {"r²SCAN+rVV10": -1.082, "PBEsol": -1.11, "RPBE": -0.347}}, "agreement_between_methods": ["The barrier for hopping spans 0.036 eV among these 3 methods, or 61% of their mean size.", "The adsorption energy spans 0.763 eV among these 3 methods, or 90% of their mean size.", "They agree on the sign of each energy that more than one of them gives."], "rates_per_second": {"about": "At 25, 100, 250 and 400 °C, for crossing one copy of that saddle from the site that its barrier counts from, by transition-state theory with no tunnelling or recrossing. Every method takes r²SCAN+rVV10's prefactors, which treat the adatom alone, on a held slab, as a quantum harmonic oscillator. The prefactors haven't been checked against measurements, and an error of 0.1 eV in a barrier changes a rate 49-fold at 25 °C and 5.6-fold at 400 °C.", "hopping, in the easiest direction": {"prefactor": "1.5e12, 1.5e12, 1.5e12, 1.5e12 (from vibrations of 2.0, 2.0 and 3.8 THz at the site, and 2.7 and 3.8 THz across the saddle)", "note": "The barrier is under 3 kT from 25 °C in r²SCAN+rVV10, PBEsol and RPBE. The motion is then no longer by separate hops, and the rate is only a scale.", "r²SCAN+rVV10": "1.1e11, 1.9e11, 3.5e11, 4.8e11", "PBEsol": "8.4e10, 1.5e11, 2.9e11, 4.2e11", "RPBE": "3.4e11, 4.6e11, 6.4e11, 7.8e11", "fastest_over_slowest": "4.1, 3.1, 2.2, 1.9"}}, "routes_in_r²SCAN+rVV10": {"barrier for hopping, in the easiest direction": "Routes of this height span the whole plane. On the corrected potential one of them has 2 moves, of 1.7 and 1.7 Å, and advances by (-2.9, 0.0) Å."}, "sites_and_saddles_in_r²SCAN+rVV10": {"lowest site": {"place": "an fcc hollow (above no atom of the second layer)", "nearest_neighbours_A": "3 Ag at 2.61", "height_over_the_clean_slab's_outermost_atom_A": 1.96, "most_displaced_atom_of_the_slab": "Ag, by 0.04 Å", "adatom's_Bader_charge_e": 0.19, "adatom's_Hirshfeld_moment_muB": 0.0, "change_in_the_work_function_eV": -0.3, "atoms_around_the_adatom_A": "Zn 0.00 0.00 0.00; Ag -1.47 -0.85 -1.98; Ag 1.47 -0.85 -1.98; Ag 0.00 1.70 -1.98; Ag 0.00 -3.33 -1.97; Ag -2.89 1.67 -1.97; Ag 2.89 1.67 -1.97"}, "saddle of the hop": {"energy_over_the_lowest_site_eV": 0.066, "place": "a bridge", "nearest_neighbours_A": "2 Ag at 2.55", "height_over_the_clean_slab's_outermost_atom_A": 1.99, "most_displaced_atom_of_the_slab": "Ag, by 0.09 Å", "adatom's_Bader_charge_e": 0.18, "adatom's_Hirshfeld_moment_muB": 0.0, "change_in_the_work_function_eV": -0.3, "adatom's_rough_share_of_the_motion_along_the_path": 0.97, "atoms_around_the_adatom_A": "Zn 0.00 0.00 0.00; Ag -1.51 0.01 -2.05; Ag 1.52 0.01 -2.05; Ag 0.00 -2.45 -1.96; Ag 0.00 2.48 -1.96; Ag -2.90 -2.49 -2.00; Ag 2.90 -2.49 -2.00; Ag -2.89 2.52 -2.00; Ag 2.90 2.52 -2.00"}, "other site 1": {"energy_over_the_lowest_site_eV": 0.003, "place": "an hcp hollow (above an atom of the second layer)", "nearest_neighbours_A": "3 Ag at 2.61", "height_over_the_clean_slab's_outermost_atom_A": 1.96, "most_displaced_atom_of_the_slab": "Ag, by 0.04 Å", "adatom's_Bader_charge_e": 0.19, "adatom's_Hirshfeld_moment_muB": 0.0, "change_in_the_work_function_eV": -0.3, "atoms_around_the_adatom_A": "Zn 0.00 0.00 0.00; Ag 1.48 0.85 -1.98; Ag 0.00 -1.70 -1.98; Ag -1.48 0.85 -1.98; Ag 0.00 3.33 -1.97; Ag 2.89 -1.67 -1.97; Ag -2.89 -1.67 -1.97"}}, "clean_surface": {"work_function_eV": {"r²SCAN+rVV10": 4.53, "PBEsol": 4.61, "RPBE": 4.25}, "top_layer's_d_band_centre_from_the_Fermi_level_eV": {"r²SCAN+rVV10": {"Ag": -4.45}}}, "free_atom": {"moment_muB": {"r²SCAN+rVV10": 0.0, "PBEsol": 0.0, "RPBE": 0.0}}, "run_times": ["r²SCAN+rVV10 relaxation of a bulk metal in the DFT code (1 atoms): 8 s on 8 vCPUs (AMD EPYC).", "r²SCAN+rVV10 relaxation of a clean slab (64 atoms): 305 s on 16 vCPUs (AMD EPYC).", "search for sites and paths on the learned potential PET-MAD-S v1.6.0 (65 atoms): 185 s on 8 vCPUs (Intel Xeon).", "r²SCAN+rVV10 single points that steer the search in the DFT code, 3 runs (65 atoms): 60 to 196 s each on 16 vCPUs (AMD EPYC, Intel Xeon, Intel Xeon Platinum 8488C).", "search for sites and paths on the learned potential PET-MAD-S v1.6.0, corrected to the DFT points so far, 2 runs (65 atoms): 169 to 350 s each on 8 vCPUs (AMD EPYC).", "r²SCAN+rVV10 points that settle a minimum, and its search for lower states, in the DFT code, 2 runs (65 atoms): 421 to 455 s each on 16 vCPUs (AMD EPYC).", "r²SCAN+rVV10 points that settle a saddle, and its search for lower states, in the DFT code (65 atoms): 2,334 s on 16 vCPUs (Intel Xeon).", "r²SCAN+rVV10 single point of a clean slab, with the search for lower states, in the DFT code (64 atoms): 282 s on 16 vCPUs (AMD EPYC).", "r²SCAN+rVV10 states of a free atom in the DFT code (1 atoms): 23 s on 8 vCPUs (AMD EPYC).", "r²SCAN+rVV10 single points for the adatom's vibrations in the DFT code, 2 runs (65 atoms): 201 to 433 s each on 16 vCPUs (AMD EPYC, AMD EPYC 9755).", "PBEsol relaxation of a bulk metal in the DFT code (1 atoms): 8 s on 8 vCPUs (AMD EPYC).", "PBEsol relaxation of a clean slab, 2 runs (64 atoms): 17 to 150 s each on 16 vCPUs (AMD EPYC).", "PBEsol single point of a clean slab, with the search for lower states, in the DFT code (64 atoms): 175 s on 16 vCPUs (AMD EPYC).", "PBEsol states of a free atom in the DFT code (1 atoms): 11 s on 8 vCPUs (AMD EPYC).", "PBEsol points that settle a minimum, and its search for lower states, in the DFT code, 2 runs (65 atoms): 306 to 371 s each on 16 vCPUs (Intel Xeon).", "PBEsol points that settle a saddle, and its search for lower states, in the DFT code (65 atoms): 245 s on 16 vCPUs (Intel Xeon).", "RPBE relaxation of a bulk metal in the DFT code (1 atoms): 8 s on 8 vCPUs (AMD EPYC).", "RPBE relaxation of a clean slab, 2 runs (64 atoms): 17 to 169 s each on 16 vCPUs (AMD EPYC).", "RPBE single point of a clean slab, with the search for lower states, in the DFT code (64 atoms): 179 s on 16 vCPUs (AMD EPYC).", "RPBE states of a free atom in the DFT code (1 atoms): 7 s on 8 vCPUs (AMD EPYC).", "RPBE points that settle a minimum, and its search for lower states, in the DFT code, 2 runs (65 atoms): 253 to 297 s each on 16 vCPUs (Intel Xeon).", "RPBE points that settle a saddle, and its search for lower states, in the DFT code (65 atoms): 554 s on 16 vCPUs (Intel Xeon)."]}